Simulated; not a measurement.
{"formula": "RhTaO4", "space_group": "I4_1md", "property": "electronic permittivity and Born charges", "method": {"name": "HSE06 perturbation theory, with the ions held, on the structure from r²SCAN", "program": "dft", "known_error": "In our tests of HSE06 on 19 crystals without moments, the electronic permittivity was typically 2% from the measured one, and at worst 35% too low."}, "notes": ["The indices and the reflectance, at normal incidence, hold well below the gap and above the vibrations, and the polarisability is by Clausius and Mossotti's relation. A single permittivity is a mean over directions, and the single index and the reflectance follow from the mean electronic permittivity. The principal indices are listed lowest first, and the birefringence is their spread.", "Tensors have x along a and y in the plane of a and b, and a Born tensor is that of the atom at its site's listed position, with a row for each direction of the field. An element's sites are numbered in the structure's order.", "The structure's stability wasn't tested in HSE06.", "The values leave out spin–orbit coupling.", "The remaining notes are on the crystal's structure and ground state.", "In our tests on compounds of Rh, Ir, Pd, Pt or Au with oxygen or a halogen, the gap in r²SCAN was typically 30 to 50% narrower than HSE06's, which may itself be too wide."], "caution": "Some of these results are doubtful; see the notes after them.", "structure": {"cell": {"a": 6.681, "c": 6.031}, "sites": [["Rh", "4a", 0, 0, 0], ["Ta", "4a", 0, 0, 0.4871], ["O", "8b", 0, 0.1972, 0.7416], ["O", "8b", 0, 0.2016, 0.2599]], "relaxed_in": "r²SCAN", "starting_structure": "a calculated one from the Materials Project"}, "values": {"electronic_permittivity": 6.05, "refractive_index": 2.46, "principal_refractive_indices": [2.414, 2.414, 2.55], "birefringence": 0.136, "reflectance_below_the_gap": 0.178, "electronic_polarisability_Å3_per_formula_unit": 10.1, "electronic_permittivity_tensor": [[5.83, 0, 0], [0, 5.83, 0], [0, 0, 6.5]], "born_charges_e": [{"site": "Rh", "mean": 2.38, "tensor": [[3.13, 0, 0], [0, 1.45, 0], [0, 0, 2.57]]}, {"site": "Ta", "mean": 7.35, "tensor": [[7.65, 0, 0], [0, 6.23, 0], [0, 0, 8.16]]}, {"site": "O1", "mean": -2.77, "tensor": [[-0.97, 0, 0], [0, -4.31, -0.42], [0, 0.06, -3.04]]}, {"site": "O2", "mean": -2.09, "tensor": [[-0.84, 0, 0], [0, -3.11, 0.65], [0, 0.16, -2.32]]}]}, "ground_state": {"method": "r²SCAN", "program": "dft", "energy_above_hull_meV_per_atom": 12, "magnetic_order": "none"}, "notes_on_the_results": {"notes": ["Where the gap without exact exchange is narrow or closed, as it is here, HSE06's electronic permittivity can be far off.", "The remaining notes are on the crystal's structure and ground state.", "The crystal lies 12 meV per atom above another structure of this formula, one from our own calculations in space group P-42_1m."]}, "run_times": {"this_property": ["HSE06 single point (12 atoms, 4×4×4 k-mesh): 14 s on 16 vCPUs (AMD EPYC).", "HSE06 DFPT permittivity and Born charges with their ground state (12 atoms, 4×4×4 k-mesh, further k-points of its own for the field's response): 51 s on 16 vCPUs (AMD EPYC).", "Together these used 17 vCPU-minutes."]}}